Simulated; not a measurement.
{"film": "organosilicate glass (SiCOH) with CH₂ as a quarter of its bridges", "guest": "Pb", "method": "Plane-wave PAW DFT in our DFT code, at Γ, in fixed periodic cells with one added atom of the guest. Many starts were proposed by a learned potential, and r²SCAN found every structure here, with a cutoff of 330 eV, coarse grids and a held total spin. Energies are single points at those structures, with a free spin and the program's search for lower electronic states, in r²SCAN, r²SCAN+rVV10 and PBEsol at 570 eV, and in HSE06 and DD-PBE0 at 510 eV. (The cutoffs are smooth, and the program's warnings quote their upper ends, 10% higher.) Another method may prefer another site, spin or path than r²SCAN's. DD-PBE0 is PBE0 with 1/ε∞ of exact exchange, here 0.44. A full shell with a wide gap was tested for a magnetic state only in r²SCAN. There is no spin–orbit coupling, and no thermal or zero-point term. A cell's highest filled and lowest empty Kohn–Sham levels are given where they lie at the guest, shifted for its images, which can put them outside the gap.", "cells": "The film is modelled by 5 periodic cells, with no surface, which were chosen from 12 for a low energy and a wide gap. Each was built from chosen groups, with no dangling bond, by Wooten, Winer and Weaire's bond switching on our own rough springs, at a chosen 1.75 g/cm³, so its chemistry is assumed, and a deposited film has more defects. The learned potential PET-MAD-S 1.6 then relaxed each, with or without a brief anneal, and kept whichever of 50 or more local disturbances lowered it, and r²SCAN+rVV10 relaxed it to zero stress. This record uses 3 of them.", "check_against_measurements": "We found no measured energy of solution or charge level to check these against. Ten ions' bonds in silica, two silicate glasses and As₂Se₃ were a mean of 3.7% from those in X-ray absorption, and mostly too long, which missed our mark of 3%. The measured ions have compensating charges nearby, which these lack, and six are in a glass of another composition.", "known_errors": "Cells scatter by a median 0.14 eV, and in 10 trials another seed's first search moved the stablest energy by a mean of 0.15 eV (each about 6% of a typical one), and at worst by 0.65 eV. In cells four times as large, 9 energies at charge +1 moved by a mean of 0.02 eV (about 1%), 16 at +2 by 0.10 eV (2%), and 10 at higher charges by 0.25 eV (5%), and at worst by 0.53 eV. About a tenth of charged sites have a potential that is centred away from the guest, and can be further off. VASP's r²SCAN, at the same structures, differed from 21 energies of solution by a mean of 0.04 eV (1.5%). A search twice as hard found a site over 0.1 eV lower for 16 of 81 charges, and ended that much higher for 3. Real films have rarer and deeper sites, and other defects, than a few small cells do, and their density may differ.", "film_alone": {"atoms_in_a_cell": {"Si": 32, "C": 16, "O": 48, "H": 32}, "density_g_per_cm3": 1.85, "r²SCAN_permittivity_at_Γ_as_a_median_of_three_cells": {"static": 3.51, "optical": 2.25}, "gap_at_Γ_eV": {"r²SCAN": 5.6, "r²SCAN+rVV10": 5.43, "PBEsol": 5.04, "HSE06": 6.34, "DD-PBE0": 8.67}}, "definitions": "An energy of solution is that of moving one atom from its own crystal (fcc Pb, relaxed in each semilocal method on a dense mesh), or from the vacuum, to the lowest site found in a cell. Any electrons go to or from the middle of that method's gap. A real contact sets another Fermi level, and each eV higher adds the charge × 1 eV, so a negative energy needn't mean that the metal dissolves. A charge is the whole cell's, and needn't be the guest's oxidation state. Its images are corrected by Kumagai and Oba's scheme. Charges from 0 to +3 were tried. A learned potential relaxed over 100 starts in a cell, in its voids and its bonds, and at each charge r²SCAN relaxed the lowest few and some others. The guest replaces no atom, so a slow reaction with the film could end lower. A charge has values only if r²SCAN leaves no loose electron, hole or spin in the film in at least half of the cells, though the film's own bonds may take up or give a pair of electrons. A level under 0 or over the gap lies in a band. Two of the film's atoms count as bonded up to 0.33 Å over their covalent radii's sum, unless both are Si, Ge, B or P and they share two or more N, O or C neighbours. A bond is listed as broken or made only if their distance also changes by over 0.5 Å, and a metal's contacts with metals, Si or Ge aren't listed.", "stablest_charge_at_mid-gap": {"r²SCAN": "0", "r²SCAN+rVV10": "0", "PBEsol": "0", "HSE06": "0", "DD-PBE0": "+1"}, "its_mean_energy_of_solution_eV": {"from_its_crystal": {"r²SCAN": 1.96, "r²SCAN+rVV10": 1.88, "PBEsol": 2.22}, "from_the_free_atom": {"r²SCAN": -0.86, "r²SCAN+rVV10": -1.22, "PBEsol": -1.13, "HSE06": -0.56, "DD-PBE0": -0.66}}, "references'_moments_μB": {"the_free_atom": 2.0}, "mean_charge_levels_over_the_valence_edge_eV": {"r²SCAN": {"+2/+1": 1.53, "+1/0": 2.51}, "r²SCAN+rVV10": {"+2/+1": 1.55, "+1/0": 2.51}, "PBEsol": {"+2/+1": 1.62, "+1/0": 2.19}, "HSE06": {"+2/+1": 2.09, "+1/0": 3.15}, "DD-PBE0": {"+2/+1": 3.34, "+1/0": 4.53}}, "methods_agree_on": {"the_stablest_charge": false, "the_sign_from_its_crystal": true, "the_sign_from_the_free_atom": true}, "by_charge": {"0": {"mean_from_its_crystal_eV": {"r²SCAN": 1.96, "r²SCAN+rVV10": 1.88, "PBEsol": 2.22}, "mean_from_the_free_atom_eV": {"r²SCAN": -0.86, "r²SCAN+rVV10": -1.22, "PBEsol": -1.13, "HSE06": -0.56, "DD-PBE0": -0.47}, "r²SCAN_lowest_sites": {"cell 1": {"from_its_crystal_eV": 1.86, "film's_bonds_changed": {"broken": {"C–H": 1}}, "neighbours_Å": "H 1.85, C 2.41, O 2.67", "guest's_Bader_charge_e": 0.94, "cell's_moment_μB": 0, "highest_filled_level": {"over_the_film's_valence_edge_eV": 1.35, "share_on_the_guest": 0.3}, "lowest_empty_level": {"over_the_film's_valence_edge_eV": 4.99, "share_on_the_guest": 0.51}, "atoms_within_3.6_Å_of_the_guest_xyz": "H -0.27 1.69 0.72; C -2.01 0.22 -1.31; O -1.02 -0.40 2.43; H -1.97 -0.66 -1.96; O 0.00 2.07 -2.14; O 2.68 1.09 1.15; Si -1.63 1.76 -2.22; H 2.16 -2.62 -0.61; O 1.44 -0.15 3.15; O -3.23 0.51 1.26; Si -3.54 0.23 -0.33"}, "cell 2": {"from_its_crystal_eV": 1.93, "film's_bonds_changed": {"broken": {"C–H": 1}}, "neighbours_Å": "H 1.87, C 2.38, O 2.58", "guest's_Bader_charge_e": 0.9, "cell's_moment_μB": 0, "highest_filled_level": {"over_the_film's_valence_edge_eV": 1.25, "share_on_the_guest": 0.3}, "lowest_empty_level": {"over_the_film's_valence_edge_eV": 4.64, "share_on_the_guest": 0.46}, "atoms_within_3.6_Å_of_the_guest_xyz": "H 0.21 0.61 1.75; C 0.33 -2.24 0.75; O 2.50 -0.63 0.22; H 0.01 -2.87 -0.08; H -2.50 -1.18 1.02; H 1.24 0.62 -2.81; Si 2.15 -2.15 0.91; H -2.07 -0.41 2.55; Si -0.75 -2.44 2.21; C -2.31 -1.37 2.08; O 3.01 1.92 0.09"}, "cell 3": {"from_its_crystal_eV": 2.08, "film's_bonds_changed": {"broken": {"C–H": 1}}, "neighbours_Å": "H 1.87, C 2.37, O 2.69", "guest's_Bader_charge_e": 0.87, "cell's_moment_μB": 0, "highest_filled_level": {"over_the_film's_valence_edge_eV": 1.16, "share_on_the_guest": 0.34}, "lowest_empty_level": {"over_the_film's_valence_edge_eV": 4.65, "share_on_the_guest": 0.44}, "atoms_within_3.6_Å_of_the_guest_xyz": "H -0.19 -0.47 1.80; C 1.36 1.87 0.50; O 2.60 -0.60 0.35; H -1.18 2.40 -0.35; H 1.37 2.49 -0.40; H 1.88 -1.42 -1.70; H -2.32 1.61 0.77; Si 2.95 1.01 0.75; C -2.15 2.51 0.16; H 0.50 -2.14 -2.56"}}}, "+1": {"mean_from_its_crystal_eV": {"r²SCAN": 2.24, "r²SCAN+rVV10": 2.08, "PBEsol": 2.55}, "mean_from_the_free_atom_eV": {"r²SCAN": -0.57, "r²SCAN+rVV10": -1.02, "PBEsol": -0.79, "HSE06": -0.53, "DD-PBE0": -0.66}, "r²SCAN_lowest_sites": {"cell 1": {"from_its_crystal_eV": 2.16, "charge_correction_in_that_eV": 0.47, "film's_bonds_changed": "none", "neighbours_Å": "O 2.55, O 2.57", "guest's_Bader_charge_e": 0.85, "cell's_moment_μB": 1.0, "guest's_Hirshfeld_moment_μB": 0.79, "highest_filled_level": {"over_the_film's_valence_edge_eV": 1.63, "share_on_the_guest": 0.69}, "lowest_empty_level": {"over_the_film's_valence_edge_eV": 3.17, "share_on_the_guest": 0.64}, "atoms_within_3.6_Å_of_the_guest_xyz": "O 1.55 -1.74 1.03; O -0.39 0.88 2.38; O -0.97 2.56 0.55; H -1.10 -2.87 0.89; O 2.98 -0.91 -1.02; Si -0.32 2.53 2.07; Si 3.03 -1.81 0.32"}, "cell 2": {"from_its_crystal_eV": 2.4, "charge_correction_in_that_eV": 0.47, "film's_bonds_changed": "none", "neighbours_Å": "O 2.55", "guest's_Bader_charge_e": 0.86, "cell's_moment_μB": 1.0, "guest's_Hirshfeld_moment_μB": 0.8, "highest_filled_level": {"over_the_film's_valence_edge_eV": 1.38, "share_on_the_guest": 0.7}, "lowest_empty_level": {"over_the_film's_valence_edge_eV": 2.74, "share_on_the_guest": 0.6}, "atoms_within_3.6_Å_of_the_guest_xyz": "O 2.25 1.11 -0.47; O 0.38 2.73 -0.42; O 2.26 -1.36 -0.89; H 0.34 -2.36 2.04; Si 3.03 0.00 -1.37; O -1.96 2.38 -1.35; H 0.69 -1.66 -2.84; O -2.45 -2.26 0.79; Si 2.00 2.75 -0.68; Si -1.13 3.30 -0.32"}, "cell 3": {"from_its_crystal_eV": 2.16, "charge_correction_in_that_eV": 0.45, "film's_bonds_changed": "none", "neighbours_Å": "O 2.55, O 2.59", "guest's_Bader_charge_e": 0.86, "cell's_moment_μB": 1.0, "guest's_Hirshfeld_moment_μB": 0.75, "highest_filled_level": {"over_the_film's_valence_edge_eV": 1.5, "share_on_the_guest": 0.66}, "lowest_empty_level": {"over_the_film's_valence_edge_eV": 3.08, "share_on_the_guest": 0.58}, "atoms_within_3.6_Å_of_the_guest_xyz": "O 2.31 -0.42 1.01; O 0.71 2.49 0.09; O -2.80 -0.42 0.18; H -1.31 -1.83 -2.14; O 1.93 -2.58 -0.52; Si 0.72 2.90 1.71; O -0.75 2.57 2.24; O 1.76 1.86 2.38; Si 2.91 -1.92 0.61; O 2.97 1.71 -0.95"}}}, "+2": {"mean_from_its_crystal_eV": {"r²SCAN": 3.51, "r²SCAN+rVV10": 3.24, "PBEsol": 3.45}, "mean_from_the_free_atom_eV": {"r²SCAN": 0.69, "r²SCAN+rVV10": 0.14, "PBEsol": 0.1, "HSE06": 0.55, "DD-PBE0": 0.33}, "r²SCAN_lowest_sites": {"cell 1": {"from_its_crystal_eV": 3.43, "charge_correction_in_that_eV": 1.74, "film's_bonds_changed": "none", "neighbours_Å": "O 2.53, O 2.54, O 2.55, O 2.71", "guest's_Bader_charge_e": 1.52, "cell's_moment_μB": 0, "lowest_empty_level": {"over_the_film's_valence_edge_eV": 2.37, "share_on_the_guest": 0.53}, "atoms_within_3.6_Å_of_the_guest_xyz": "O -1.34 2.02 -0.70; O 1.51 0.53 -1.97; O 0.56 1.05 2.26; O 0.98 2.51 0.28; O -1.89 0.41 2.02; O -0.79 -2.32 -1.39; O 2.98 -0.24 0.02; O 1.78 -1.98 -1.48; O -3.08 0.19 -0.20; H -1.25 -2.28 1.69; Si 2.66 -0.61 -1.55; Si -0.11 3.12 -0.78; Si -2.93 -0.61 1.24; Si -0.75 0.63 3.18; C -2.17 -2.29 1.08; Si 1.31 2.48 1.89; Si 0.51 -2.52 -2.34; Si -3.00 1.76 -0.69"}, "cell 2": {"from_its_crystal_eV": 3.68, "charge_correction_in_that_eV": 1.74, "film's_bonds_changed": "none", "neighbours_Å": "O 2.51, O 2.58, O 2.59, O 2.66", "guest's_Bader_charge_e": 1.54, "cell's_moment_μB": 0, "lowest_empty_level": {"over_the_film's_valence_edge_eV": 1.63, "share_on_the_guest": 0.59}, "atoms_within_3.6_Å_of_the_guest_xyz": "O 1.37 1.33 -1.62; O 0.29 -0.80 -2.44; O -1.37 1.83 1.21; O -2.29 1.00 -0.91; H 1.22 -2.41 -0.13; O 2.91 -0.24 -0.26; O 0.96 2.36 1.92; Si 0.66 0.72 -3.05; C 0.75 -3.11 -0.83; Si 2.97 1.20 -1.09; H -0.25 -3.35 -0.47; Si -2.67 2.08 0.26; O 2.75 0.60 2.17; Si 0.75 -2.41 -2.55"}, "cell 3": {"from_its_crystal_eV": 3.42, "charge_correction_in_that_eV": 1.76, "film's_bonds_changed": "none", "neighbours_Å": "O 2.48, O 2.48, O 2.54, O 2.58, O 2.69", "guest's_Bader_charge_e": 1.53, "cell's_moment_μB": 0, "lowest_empty_level": {"over_the_film's_valence_edge_eV": 1.64, "share_on_the_guest": 0.51}, "atoms_within_3.6_Å_of_the_guest_xyz": "O 0.69 -2.03 -1.25; O 1.25 1.48 -1.56; O 0.50 0.54 2.44; O -1.91 0.33 1.70; O -1.17 2.16 -1.08; O 2.53 -0.63 1.51; H -0.69 -2.41 1.72; H -2.05 -2.06 -1.04; H 1.06 -2.59 1.45; Si -1.02 0.83 2.99; Si 0.08 2.56 -2.09; C 0.09 -3.09 1.33; Si -0.10 -3.37 -0.51; Si 1.95 -0.11 2.95; Si 2.13 -2.01 -2.08; Si 2.73 0.94 -2.15"}}}}, "charges_with_no_value": {"+3": "In r²SCAN a hole lies in the film, or in a new bond between its anions, in most or all of the cells."}, "doubts": ["Some of these results are doubtful; see the notes after them."], "notes_on_the_results": {"doubts": ["No lower charge than the stablest was tried."]}, "run_times": ["the guest's starting places, by geometry alone, 3 runs: 15 to 17 s each on 4 vCPUs (Intel Xeon).", "relaxations with a learned potential, and not DFT, 24 runs (129 atoms): 5 to 31 s each on one shared H100.", "relaxations at each charge, in r²SCAN at the searches' cutoff, in our DFT code, 3 runs (129 atoms): 3,065 to 4,028 s each on 8 vCPUs (Intel Xeon).", "single points in r²SCAN, then r²SCAN+rVV10, then PBEsol, with the search for lower states, in our DFT code, 12 runs (128 to 129 atoms): 62 to 581 s each on 8 vCPUs (AMD EPYC, AMD EPYC 9755, Intel Xeon).", "single points in HSE06, then DD-PBE0, with the search for lower states, in our DFT code, 3 runs (128 atoms): 14 to 16 s each on one H200.", "single points in HSE06, then DD-PBE0, with the search for lower states, in our DFT code, 9 runs (129 atoms): 15 to 33 s each on one H100.", "relaxations of the film with the guest taken out, in r²SCAN at the searches' cutoff, in our DFT code, 3 runs (128 atoms): 212 to 573 s each on 4 vCPUs (AMD EPYC 9755, Intel Xeon).", "the free atom in r²SCAN, in our DFT code (1 atoms): 520 s on 8 vCPUs (AMD EPYC).", "the free atom in r²SCAN+rVV10, in our DFT code (1 atoms): 533 s on 8 vCPUs (AMD EPYC).", "the free atom in PBEsol, in our DFT code (1 atoms): 472 s on 8 vCPUs (AMD EPYC).", "the free atom in HSE06, in our DFT code (1 atoms): 110 s on 8 vCPUs (AMD EPYC).", "the free atom in DD-PBE0, in our DFT code (1 atoms): 86 s on 8 vCPUs (AMD EPYC).", "the guest's own crystal, relaxed in r²SCAN, in our DFT code (1 atoms): 16 s on 8 vCPUs (AMD EPYC).", "the guest's own crystal, relaxed in r²SCAN+rVV10, in our DFT code (1 atoms): 16 s on 8 vCPUs (AMD EPYC).", "the guest's own crystal, relaxed in PBEsol, in our DFT code (1 atoms): 12 s on 8 vCPUs (AMD EPYC)."]}